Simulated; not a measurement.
{"formula": "Ba3ZrAs3", "space_group": "Cmce", "property": "electric field gradients and quadrupole couplings", "method": {"name": "r²SCAN+rVV10", "program": "dft", "known_error": "In our tests on 74 crystals, 83 quadrupole couplings of various elements lay typically 10% from the measured ones, and within 25% four times in five, though small ones can be far off."}, "notes": ["The gradients are for atoms at rest. Vzz is the tensor's principal value of largest size. A coupling is the size of eQVzz/h, for the isotope's tabulated quadrupole moment Q (Stone, IAEA, INDC(NDS)-0833, 2021). A site's number counts its element's sites in the structure's order."], "caution": "Some of these results are doubtful; see the notes after them.", "values": {"sites": {"Ba1": {"Vzz_1e21_V_per_m2": 5.16, "asymmetry": 0.23, "isotope": "137Ba", "quadrupole_coupling_size_MHz": 29.4, "highest_NQR_line_MHz": 14.8}, "Ba2": {"Vzz_1e21_V_per_m2": 3.23, "asymmetry": 0.95, "isotope": "137Ba", "quadrupole_coupling_size_MHz": 18.4, "highest_NQR_line_MHz": 10.5}, "Zr": {"Vzz_1e21_V_per_m2": -6.08, "asymmetry": 0.37, "isotope": "91Zr", "quadrupole_coupling_size_MHz": 25.9, "highest_NQR_line_MHz": 7.57}, "As1": {"Vzz_1e21_V_per_m2": 6.21, "asymmetry": 0.99, "isotope": "75As", "quadrupole_coupling_size_MHz": 46.7, "highest_NQR_line_MHz": 26.9}, "As2": {"Vzz_1e21_V_per_m2": -6.62, "asymmetry": 0.71, "Vzz_axis": "towards a neighbouring Zr", "isotope": "75As", "quadrupole_coupling_size_MHz": 49.8, "highest_NQR_line_MHz": 26.9}}}, "structure": {"cell": {"a": 19.843, "b": 7.207, "c": 13.411}, "sites": [["Ba", "8f", 0, 0.1565, 0.161], ["Ba", "16g", 0.1756, 0.1672, 0.8661], ["Zr", "8d", 0.415, 0, 0], ["As", "8f", 0, 0.2211, 0.4029], ["As", "16g", 0.1587, 0.2011, 0.6208]], "relaxed_in": "r²SCAN+rVV10", "starting_structure": "a calculated one from the Alexandria database"}, "ground_state": {"method": "r²SCAN+rVV10", "program": "dft", "energy_above_hull_meV_per_atom": 53, "magnetic_order": "none"}, "notes_on_the_results": {"notes": ["By Löwdin's projections, As1's p orbital along the axis of Vzz holds 1.31 electrons, and the two across it 1.32 each on average; As2's p orbital along the axis of Vzz holds 1.35 electrons, and the two across it 1.35 each on average. These counts move charge from anions to cations, so they compare only between sites with like neighbours, and to about 0.03 electron. In our tests an imbalance of under 0.2 electron followed the gradient poorly.", "Where the asymmetry is near 1, Vzz's sign and axis say little.", "The remaining notes are on the crystal's structure and ground state.", "In r²SCAN+rVV10, a gap as narrow as this crystal's is often half the real one, or less."]}, "run_times": {"this_property": ["r²SCAN+rVV10 single point with electric field gradients, 2 runs (28 atoms): 39 s (72 k-points) and 58 s (120 k-points) on 16 vCPUs (Intel Xeon).", "r²SCAN+rVV10 single point (28 atoms, 120 k-points): 90 s on 16 vCPUs (Intel Xeon).", "Together these used 50 vCPU-minutes."]}}